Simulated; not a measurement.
{"formula": "V6IrSi", "space_group": "Pm-3", "property": "Mössbauer parameters", "of": {"nucleus": "193Ir"}, "method": {"name": "r²SCAN", "program": "dft", "known_error": "In our tests its isomer shifts missed 7 measured ones by 0.12 mm/s on average, of a range of 2.5, but none was in an alloy."}, "notes": ["The parameters are for atoms at rest. They are calculated with harder PAW data than usual. Velocities are for the γ ray of 73 keV.", "The isomer shift is against Ir metal, from the density at the nucleus by a straight line that is fitted to the measured shifts of 7 sites. So few sites make the known error itself unsure, and five of them are complex ions, which we calculated in salts of our own choice.", "The values leave out spin–orbit coupling."], "values": {"sites": {"Ir": {"isomer_shift_mm_per_s": 2.52, "quadrupole_splitting_mm_per_s": 0}}}, "structure": {"cell": {"a": 4.72}, "sites": [["V", "6f", 0.2509, 0, 0.5], ["Ir", "1a", 0, 0, 0], ["Si", "1b", 0.5, 0.5, 0.5]], "relaxed_in": "r²SCAN", "starting_structure": "a calculated one, made by putting other elements into a structure from the Materials Project or the Crystallography Open Database and relaxing it with the learned potential PET-OMat"}, "ground_state": {"method": "r²SCAN", "program": "dft", "energy_above_hull_meV_per_atom": 19, "magnetic_order": "none"}, "notes_on_the_results": {"notes": ["By Löwdin's projections, Ir's d orbitals hold 7.85 electrons. These counts move charge from anions to cations, so they compare only between sites with like neighbours, and to about 0.03 electron."]}, "run_times": {"this_property": ["r²SCAN single point with electric field gradients (8 atoms, 3,456 k-points, 800 eV cutoff): 17 s on 16 vCPUs (AMD EPYC).", "r²SCAN single point with electric field gradients (8 atoms, 2,000 k-points, 800 eV cutoff): 37 s on 4 vCPUs (AMD EPYC).", "r²SCAN single point (8 atoms, 864 k-points): 10 s on 4 vCPUs (AMD EPYC).", "Together these used 7.7 vCPU-minutes."]}}